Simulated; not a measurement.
{"formula": "Fe3Pt", "space_group": "Pm-3m", "property": "barrier to an atom's migration", "of": {"atom": "Fe", "mechanism": "vacancy", "path": "the easiest"}, "method": {"name": "r²SCAN in a supercell, on paths from nudged elastic bands in the learned potential PET-OMat", "program": "The DFT code, with UPET 0.3.1 and ASE 3.30 for the paths", "known_error": "For vacancies in eight pure metals in our tests, plain r²SCAN missed measured barriers by 0.12 eV on average."}, "notes": ["The barrier is the least energy, above the lowest form of one isolated vacancy, at which the hops that were found join into an endless path. The energy to make the vacancy, its binding to other defects, and zero-point motion are left out.", "The supercell has 64 atoms and repeats every 10.6 Å, with the crystal's lattice held. The vacancy is neutral, since the crystal is a metal.", "The potential's own figures and the size corrections come from structures that the learned potential PET-OMat relaxed and DFT didn't. The potential was trained on PBE.", "Only hops between Fe's own sites were tried, though in an alloy a path through another element's may be lower.", "Each energy has its own size correction, for the strain between the defect and its periodic copies, which the potential finds in a cell of 256 atoms.", "For such a defect a potential can be much farther from DFT than for a simple ion in a salt. PET-OMat takes no spins as input, and learned mostly from parallel ones.", "The search follows a limited number of forms and hops, and can miss a lower path.", "Fixed settings of the search for hops, unless a run says otherwise: BFGS relaxes the defect's forms to 0.015 eV/Å or for 150 steps, whichever comes first. Each hop is first relaxed halfway along, in up to 5 of the roomiest ways past the atoms in between. Only hops that may bear on a barrier, and a few more, get a band, by one of those ways. Another way gets one only if its middle lies below that band's top, so a lower way can be missed. A band starts with 5 to 9 images between its ends, and has springs of 1 eV/Å² and the improved tangent. FIRE moves it to 0.3 eV/Å or for 25 steps, and then, with its top image climbing and looser limits for the others, to 0.04 eV/Å or for 80 steps. A band that passes a resting place is split there. A top image that hasn't settled is then moved on its own, by BFGS. A hop is given up if its ends relax to other places, if over 0.12 eV/Å is left on its top image, or if an atom jumps over 2.2 Å between images. In a larger cell BFGS relaxes each form and saddle to 0.01 eV/Å or for 110 steps, with a saddle kept from moving along its unstable mode, or along its band if none is found. It counts as lost there if its fastest atom's distance to one of its 4 nearest neighbours changes by over 0.3 Å. Any band still running 120 minutes into the search is stopped, and so is any relaxation at 180 minutes.", "Fixed settings of the denser bands in PET-OMat: up to 12 hops that still have no saddle, and may decide the easiest path or the barrier that was asked for, get such bands from two starts, and keep the lower. Those have 7 to 35 images between their ends, whatever number the run has set, and springs of 5 eV/Å². FIRE moves them whole for up to 250 steps, and only then do their top images climb, by BFGS. They are given up 220 minutes into the search, and in this potential the search's other two limits on time are 180 minutes longer than usual.", "Fixed settings of DFT's correction of a hop: it takes up to 10 quasi-Newton steps, which start from the potential's force constants and move no atom over 0.2 Å. They end once the next is predicted to change the energy by under 0.02 eV, or 0.06 after the last that is allowed, and that change is added. A saddle whose first forces reach 0.15 eV/Å (rms) is also tested by a step off it, if any step is left.", "The values leave out spin–orbit coupling.", "The remaining notes are on the crystal's structure and ground state.", "A real form can lie above another if it is made at high pressure or temperature. DFT can also misrank two forms, as r²SCAN puts rutile above anatase, and hcp Co above bcc.", "r²SCAN puts the magnetic metals Cr, Fe and Co too low in energy beside many of their compounds, so one that has been made can seem unstable, most of all where that element is among its competing phases.", "r²SCAN can give a metal moments that are too large, or that the real one lacks, and can choose the wrong order."], "caution": "Some of these results are doubtful; see the notes after them.", "structure": {"cell": {"a": 3.746}, "sites": [["Fe", "3c", 0, 0.5, 0.5], ["Pt", "1a", 0, 0, 0]], "relaxed_in": "r²SCAN", "starting_structure": "a measured one from the Crystallography Open Database"}, "values": {"barrier_eV": 0.5, "path_crosses_the_crystal": "in all three directions", "hops_calculated_in_DFT": [{"between": "two Fe sites", "length_Å": 2.65, "direction": "along ⟨110⟩", "saddle_above_the_lowest_form_eV": 0.5}], "neighbours_of_the_moving_atom": {"at_the_limiting_saddle": "2 Pt at 2.49 Å and 4 Fe at 2.50 to 2.64 Å", "nearest_other_atom_there": "Fe at 3.00 Å", "nearest_Pt_there_had_they_not_moved": "2.40 Å", "nearest_Pt_when_it_is_on_its_lattice_site": "4 at 2.65 Å"}, "size_correction_in_the_barrier_eV": 0.04, "by_the_learned_potential_alone": {"barrier_eV": 0.67, "energies_along_the_limiting_hop_without_size_correction_eV": [0.0, 0.02, 0.3, 0.63, 0.39, 0.05, 0.0], "limiting_hop_bows_by_Å": 0.2}}, "ground_state": {"method": "r²SCAN", "program": "dft", "energy_above_hull_meV_per_atom": 52, "magnetic_order": "ferromagnetic"}, "notes_on_the_results": {"notes": ["In PET-OMat the perfect supercell is slightly unstable: relaxed from small random shifts, its atoms end up to 0.11 Å from their sites, and its energy falls by 1.4 meV per atom, or 0.09 eV in all. The hops are those of the distorted supercell, with one of each kind standing for the rest.", "The supercell's net moment is 145.7 μB with the vacancy at rest, and 145.4 at the saddle, where the moving Fe has 3.3. Each was started from one pattern of spins, and other states of the spins or orbitals, which weren't searched, could shift the barrier.", "On the potential's vacancy and saddle, r²SCAN found forces of 0.12 eV/Å (rms). Relaxing them in r²SCAN moved atoms by up to 0.10 Å. That took 2 steps for the vacancy and 3 steps for the saddle.", "Of 3 candidate hops, the potential has a finished band for 1. Those with no finished band include one of 3.75 Å along ⟨100⟩, whose roughly relaxed middle lies at 2.64 eV.", "In the supercell the potential has 0.63 eV for the saddle that limits its own easiest path, and on the same structures, with no atom moved, a second potential, MACE-MPA-0, has 0.95 eV.", "The remaining notes are on the crystal's structure and ground state.", "The crystal lies 52 meV per atom above another structure of this formula, one from Alexandria in space group Pm-3n."]}, "run_times": {"this_property": ["The learned potential PET-OMat, relaxations and nudged elastic bands for a vacancy's hops, then single points of the smaller cell in MACE-MPA-0 (63 atoms, at least 1 path, minima and saddles relaxed again with 255 atoms): 88 s on 16 vCPUs (Intel Xeon).", "The learned potential PET-OMat, finite-difference Hessian to precondition DFT's steps, 2 runs (63 atoms): 39 to 41 s each on 4 vCPUs (AMD EPYC).", "r²SCAN single point, 7 runs (63 atoms, 4×4×4 k-mesh, spin-polarised): 2.5 to 3.8 min each on 16 vCPUs (AMD EPYC), summing to 23 min.", "Together these used 6.6 vCPU-hours."]}}